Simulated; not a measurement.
{"formula": "PtS", "space_group": "P4_2/mmc", "property": "point defect", "of": {"defect": "interstitial Li"}, "method": {"name": "DD-RSH-CAM supercell at one k-point, with the atoms held where r²SCAN left them after a search in PBEsol, and corrected for its size", "program": "VASP 6.6.1, with our DFT code for the band gap and the permittivities, and pydefect 0.10.1 for the correction", "known_error": "This sort of defect wasn't checked systematically, but donors' levels deeper than 0.1 eV were 0.4 eV from measured ones on average, and anion vacancies' 0.2 eV."}, "notes": ["This method can miss carriers that trap themselves on low-spin Co in its oxides, so it may miss one on Pt here, and a shallow level may in truth be deep.", "Only the nearest neighbours are listed, so longer bonds may be left out.", "A shallow level's depth isn't the hybrid's own, since the model takes its mass and permittivity from the study in r²SCAN."], "caution": "Some of these results are doubtful; see the notes after them.", "structure": {"cell": {"a": 3.495, "c": 6.112}, "sites": [["Pt", "2c", 0, 0.5, 0], ["S", "2e", 0, 0, 0.25]], "relaxed_in": "r²SCAN", "starting_structure": "a measured one from the Crystallography Open Database"}, "values": {"host_band_gap_eV": 1.67, "stable_charges": [1, 0], "transition_levels": [{"charges": "+1/0", "above_valence_band_eV": 1.65, "below_conduction_band_eV": 0.02, "kind": "shallow donor"}]}, "ground_state": {"method": "r²SCAN", "program": "our DFT code", "energy_above_hull_meV_per_atom": 0, "magnetic_order": "none"}, "notes_on_the_results": {"notes": ["Charges from +1 to −1 were calculated, in a supercell of 48 atoms whose images lie 9.9 Å apart. There, at one k-point, VASP relaxed five defect structures with PBEsol, and then, with r²SCAN, the best at each charge that the defect held. A relaxation stops, often at its first step in the second functional, once it is predicted to gain under 4 meV more in the first or 8 meV in the second, and that gain is counted. One that runs out of steps may have up to 50 meV left. The size correction (after Kumagai and Oba) uses a static permittivity of 12.3 to 16.5 by axis.", "VASP then ran DD-RSH-CAM on two of the defect's structures and on the perfect cell, with the atoms held. Those are the states that were stable in r²SCAN or might become so, and the hybrid hasn't tested any other charge. The valence-band top is the perfect cell's highest level, moved by r²SCAN's step from its k-point to the true top, and the gap of 1.7 eV is DD-RSH-CAM's by our DFT code. These values leave out spin–orbit coupling, which narrows the ground state's gap by 0.09 eV. DD-RSH-CAM's share of exact exchange falls from 100% at short range to 8% at long range, which is the inverse of the crystal's electronic permittivity, and is half way between at 0.3 Å. Where a band edge is made of d levels whose shell isn't full, DD-RSH-CAM's gap can be far too wide: by 1 to 3 eV in the monoxides from MnO to NiO (Liu et al., 2020, J. Phys.: Condens. Matter 32, 015502). In our tests it is 0.7 eV too wide in TiO₂, whose shell is empty, and in LiCoO₂, whose cobalt has no moment, it is 6.5 eV where HSE06 gives 4.2.", "As the Fermi level rises through the gap, the defect's charge goes from +1 to 0. (+1/0) is shallow: no deeper state of its electron was found, and a hydrogen-like model with a calculated band mass of 0.32 free-electron masses binds it by roughly 0.024 eV. No negative state was found to be stable in the gap.", "Counting from the valence-band top, the study from r²SCAN's energies, in HSE06's gap of 1.7 eV, has (+1/0) shallow, about 0.024 eV from its own band's edge by a hydrogen-like model.", "At a charge of +1, it has 4 Pt at 2.42 Å and 4 S at 2.53 Å.", "In DD-RSH-CAM some of the charge is in a band at a charge of 0, so that state is left out.", "These further numbers aren't settled. A state at a charge of 0 isn't counted, since some of the charge is in a band. If it is counted, then by DD-RSH-CAM's own states, at +1 and 0, (+1/0) lies 0.05 eV below the conduction-band bottom. The energy of so spread an electron depends on the cell. At its one k-point, the perfect crystal's lowest empty level lies 0.32 eV above the conduction-band bottom, and the electron gains up to 0.15 eV by exchange with itself.", "The remaining notes are on the crystal's structure and ground state.", "Learned potentials relaxed some other structures of this formula and put them higher, and DFT didn't calculate them, so one may still be lower.", "At its size, the gap in r²SCAN is typically 20 to 40% too narrow, by our tests, and can be under half the real one."]}, "run_times": {"this_property": ["Our DFT code, r²SCAN DFPT permittivity and Born charges with their ground state (4 atoms, 486 k-points, 800-point k-mesh for the field's response in a reduced basis): 3.7 min on 4 vCPUs (Intel Xeon).", "Our DFT code, RPA@r²SCAN dielectric matrix at one q-point with its ground state (4 atoms, 8 k-points, 670 empty bands, 150 eV screening cutoff): 4 s on 4 vCPUs (AMD EPYC).", "Our DFT code, DD-RSH-CAM single point (4 atoms, 216 k-points): 9 s on 16 vCPUs (AMD EPYC).", "Our DFT code, DD-RSH-CAM's screened stand-in single point with band energies (4 atoms, 216 k-points, bands at 2 k-points): 18 s on 16 vCPUs (AMD EPYC).", "Our DFT code, r²SCAN single point (4 atoms, 128 k-points): 1 s on 4 vCPUs (AMD EPYC).", "Our DFT code, HSE06 single point with band energies (4 atoms, 216 k-points, bands at 2 k-points): 30 s on 16 vCPUs (AMD EPYC).", "Our DFT code, r²SCAN single point with band energies (4 atoms, 405 k-points, bands at 4 k-points): 3 s on 4 vCPUs (AMD EPYC).", "Our DFT code, r²SCAN DFPT Γ-point phonons, permittivity and Born charges with their ground state (4 atoms, 486 k-points, 800-point k-mesh for the field's response in a reduced basis): 63 s on 16 vCPUs (AMD EPYC).", "pydefect, finite-size charge corrections, 6 runs: 2 s each on 4 vCPUs (Intel Xeon), summing to 12 s.", "Its runs, timed or not, include those on the perfect crystal, and the semilocal search for the defect's structures."]}}